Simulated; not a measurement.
{"fragment": "CH3Br", "formula": "CH3Br", "face": "ε-TaN(10-11)", "about": "Part of a network of reactions for the thermal atomic layer deposition of TaN on itself. The slab was cut from the crystal at rev-vdW-DF2's lattice (a = 5.210, c = 2.913 Å), and is 9.2 Å thick, with its lowest 58% of atoms held and N outermost. In rev-vdW-DF2 it had the lowest surface energy of 12 endings with the film's own formula, of 4 low-index faces that aren't polar, each in its smallest cell. In rev-vdW-DF2's tests of this slab with Cl, CO and an adatom, a finer k-mesh than the energies' moved an energy of adsorption by up to 0.02 eV (0.7%), a wider cell (where the site was the same) by 0.006 eV (0.3%), and more held layers by 0.03 eV (1.1%), where the percentages are of those energies' mean size. Vibrations are taken on a rigid slab, so by the reduced mass the stretch of a bond to one of its N, other than H's, can be a quarter or more too low. The film is taken to be this form of the crystal, though it may grow in another, or be amorphous.", "method": "Plane-wave PAW DFT. rev-vdW-DF2 made the structures and vibrations, from starts that learned potentials proposed, and r²SCAN+rVV10, optB88-vdW and RPBE are single points on those structures. optB88-vdW is close kin to rev-vdW-DF2, so their agreement shows little, and RPBE has no dispersion, so it binds large fragments too weakly. A star marks what is adsorbed. Each fragment is alone in its cell on a clean face, where a film that grows is crowded and rough. Energies are electronic, with no zero-point energy unless they say so. The slab is Ta48N48, with its lowest 56 atoms held, in a cell of 1.12 nm² by 25 Å, with a dipole correction. Its k-mesh is 2×2 shifted for structures and 3×3 shifted for energies, which are extrapolated from a Gaussian smearing of 0.2 eV. Each energy had a search for lower electronic states. rev-vdW-DF2's also tested for a magnet, and the other methods have spin only where it found one. Free molecules and solids were relaxed in rev-vdW-DF2 too, in cells and meshes of their own, and each method has one cutoff for them and the slab. Atoms count as bonded within 1.22 times the sum of their covalent radii plus 0.1 Å, and hollows of different stacking aren't told apart. Wavenumbers are with the slab held still, so by the reduced mass the stretch of a bond to one of its atoms is too low, by up to about half where that atom is much the lighter.", "search": "The learned potential PET-MAD relaxed 40 starts, which were made by docking it at random sites. It then tried 16 changes to the lowest. Another learned potential relaxed 96 more starts. DFT relaxed 5 of the proposed structures.", "known_errors": ["Against 9 binding energies of H, O and small molecules on Ru, Rh and Ir, derived from measurements, the mean absolute error was 0.33 eV (29% of the mean size) in rev-vdW-DF2, 0.49 (43%) in r²SCAN+rVV10, 0.33 (29%) in optB88-vdW and 0.29 (25%) in RPBE. In rev-vdW-DF2, all of them were too strong. RPBE's error is mostly that of NH₃ and two alkanes, which it binds too weakly or not at all. In rev-vdW-DF2, 7 differences between them of over 0.2 eV (0.61 on average) were 25% off, and 100% had the right sign. So rev-vdW-DF2 missed our pass mark (0.2 eV and 25%, with differences under 50% off and 85% right in sign). Trends between faces are barely tested. No measured case had a halogen, a precursor or a large ligand, or was on Mo or a compound.", "A random 75 early fragments were searched again, about three times as hard and from another seed. In rev-vdW-DF2 that found a state over 0.1 eV lower (3% of a mean formation energy) in 6 of them, by at most 0.8 eV. The larger ones among them had had about 50 to 65 starts on PET-MAD, where later ones have 112."], "adsorption_energy_eV": {"reaction": "CH3Br(g) → CH3Br*", "rev-vdW-DF2": -1.27, "r²SCAN+rVV10": -1.4, "optB88-vdW": -1.33, "RPBE": -0.58, "range": "0.82 eV, 72% of their mean size (0.13 eV without RPBE)", "signs": "agree"}, "formation_energy_eV": {"reaction": "CH4(g) + HBr(g) → CH3Br* + H2(g)", "rev-vdW-DF2": -0.51, "r²SCAN+rVV10": -0.55, "optB88-vdW": -0.59, "RPBE": 0.26, "range": "0.85 eV, 178% of their mean size (0.08 eV without RPBE)", "signs": "differ, but only by RPBE's"}, "desorption": {"about": "Whole, by detailed balance with an ideal gas, assuming that every collision sticks with no barrier, on 15 sites a nm². It may react sooner. The adsorbate's atoms vibrate harmonically on a rigid slab, with imaginary modes and those under 50 cm⁻¹ raised to that, which understates the entropy of what is loosely bound.", "°C": [200, 300, 400], "rev-vdW-DF2_zero_point_change_on_adsorbing_eV": -0.0, "free_energy_of_adsorption_at_10_Pa_eV": {"rev-vdW-DF2": [-0.16, 0.07, 0.28], "r²SCAN+rVV10": [-0.28, -0.06, 0.15], "optB88-vdW": [-0.21, 0.01, 0.22], "RPBE": [0.53, 0.75, 0.97]}, "log10_rate_constant_per_s": {"rev-vdW-DF2": [2.3, 4.5, 6.0], "r²SCAN+rVV10": [0.9, 3.3, 5.0], "optB88-vdW": [1.6, 3.9, 5.5], "RPBE": [9.6, 10.5, 11.1], "range": [8.7, 7.2, 6.1], "range_without_RPBE": [1.4, 1.2, 1.0]}}, "in_rev-vdW-DF2": {"bonded": "Br to 2 Ta", "bonds_to_the_slab_Å": {"Br5–Ta(s)": [2.63, 3.21]}, "own_bonds_Å": {"C1–H2": 1.09, "C1–H3": 1.09, "C1–H4": 1.09, "C1–Br5": 2.09}, "bader_charge_e": -0.16, "bader_charges_e": {"C1": -0.07, "H2": 0.09, "H3": 0.04, "H4": 0.05, "Br5": -0.27}, "work_function_eV": {"clean": 4.28, "with_it": 3.77}, "d_band_centre_of_the_bonded_atoms_when_clean_eV": 0.88, "largest_move_of_a_slab_atom_Å": 0.05, "wavenumbers_cm-1": "46 57 85 108 131 154 343 823 830 1153 1388 1402 2979 3115 3123", "poses_and_their_eV_above_it_on_the_structures_mesh": [["Br to 2 Ta", 0.0], ["Br to 1 Ta", 0.23]], "structure_Å": "C1 0.00 0.00 2.70; H2 -0.89 -0.06 2.06; H3 -0.10 -0.53 3.65; H4 0.41 1.01 2.79; Br5 1.45 -1.07 1.63; Ta(s) -0.11 -2.36 -0.88; Ta(s) 2.15 0.27 -0.52"}, "run_times": ["a search for a fragment's poses with the learned potential PET-MAD (101 atoms): 253 s on 16 vCPUs (AMD EPYC).", "relaxations with a learned potential, and not DFT (101 atoms): 22 s on one shared H100.", "rev-vdW-DF2 relaxation of a slab, 6 runs (96 to 101 atoms): 72 to 921 s each on 16 vCPUs (AMD EPYC, Intel Xeon).", "rev-vdW-DF2 single point on a slab, with a search for lower electronic states, 3 runs (96 to 101 atoms): 51 to 1,830 s each on 16 vCPUs (Intel Xeon).", "r²SCAN+rVV10 single point on a slab, with a search for lower electronic states, 2 runs (96 to 101 atoms): 269 to 514 s each on 16 vCPUs (AMD EPYC, Intel Xeon).", "optB88-vdW single point on a slab, with a search for lower electronic states, 2 runs (96 to 101 atoms): 78 to 180 s each on 16 vCPUs (AMD EPYC, Intel Xeon).", "RPBE single point on a slab, with a search for lower electronic states, 2 runs (96 to 101 atoms): 73 to 153 s each on 16 vCPUs (AMD EPYC, Intel Xeon).", "rev-vdW-DF2 force constants of an adsorbate by finite differences in the DFT code (101 atoms): 762 s on 16 vCPUs (AMD EPYC)."]}